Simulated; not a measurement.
{"formula": "BaMgPdAu", "space_group": "R3m", "property": "Bader charges", "method": {"name": "r²SCAN, with Bader's analysis of the density", "program": "our DFT code", "known_error": "In our tests on over 100 crystals, our DFT code's and VASP's mean charges of an element differed by 0.01 e in the median, and by about 0.3 e at most, in perchlorates, where our DFT code's match a calculation with all the electrons."}, "notes": ["A Bader charge is not an oxidation state: in a salt it's usually smaller, and in an alloy it also counts how the atoms share the space.", "Our own script averages the atoms' charges, and gives any maximum of the density on a bond between two like atoms of a non-metal or metalloid to those atoms.", "Electrons between the atoms, as in an electride, count as an atom's unless the density has a maximum there.", "The values leave out spin–orbit coupling."], "values": {"mean_charges_e": {"Ba": 1.26, "Mg": 1.46, "Pd": -1.32, "Au": -1.41}, "mean_basin_volumes_Å3": {"Ba": 29.3, "Mg": 8.3, "Pd": 32.0, "Au": 34.6}}, "structure": {"cell": {"a": 4.632, "c": 16.822}, "sites": [["Ba", "3a", 0, 0, 0], ["Mg", "3a", 0, 0, 0.496], ["Pd", "3a", 0, 0, 0.802], ["Au", "3a", 0, 0, 0.2007]], "relaxed_in": "r²SCAN", "starting_structure": "a calculated one from the Alexandria database"}, "ground_state": {"method": "r²SCAN", "program": "our DFT code", "energy_above_hull_meV_per_atom": 82, "magnetic_order": "none"}, "run_times": {"this_property": ["Our DFT code, r²SCAN single point with Bader charges (4 atoms, 2,646 k-points): 28 s on 4 vCPUs (AMD EPYC)."]}}